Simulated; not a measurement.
{"formula": "La3NiZn3", "space_group": "Imm2", "property": "relaxed structure and formation energy", "method": {"name": "r²SCAN", "program": "dft", "known_error": "On alloys and other crystals with few anions or none in our tests, it missed measured formation enthalpies by 0.05 eV per atom and volumes by 1.5% on average. Its competing phases and elements may have used any of our builds. Put on one zero, their energies agreed within 0.13 meV per atom in nine of ten, but about one magnetic run in fifty ended in another state."}, "notes": ["A learned potential took the relaxation's first steps, and DFT finished it. No distortion of lower symmetry was looked for, except any that an order of spins or orbitals brings, so the crystal may be unstable against one.", "The hull is built from a list of measured and predicted phases of these elements, in the same method. Most of those were relaxed by a learned potential and then loosely by DFT, which in a few left the potential's cell as it was.", "In our tests the cohesive energies of 22 transition metals missed by 0.4 eV per atom on average, and a compound carries its elements' errors in proportion.", "The states at the Fermi level are averaged over about 0.1 eV.", "A label such as La1 counts that element's sites, in the structure's order.", "The formation energy is relative to double hcp La, ferromagnetic fcc Ni and hcp Zn.", "Our list of phases has no other structure of this formula, so none was compared."], "values": {"formation_energy_eV_per_atom": -0.319, "energy_above_hull_meV_per_atom": 27, "cohesive_energy_eV_per_atom": 3.3, "band_gap_eV": 0.0, "states_at_fermi_level_per_eV_per_atom": 0.83, "unenhanced_sommerfeld_coefficient_mJ_per_K2_per_mol_of_atoms": 1.96, "density_g_per_cm3": 6.52, "volume_Å3_per_atom": 24.44, "magnetic_order": "none", "dimensions_of_bonding": 3, "is_polar": true, "nearest_neighbours_Å": {"Ni–Zn": 2.52, "Zn–Zn": 2.72, "La–Ni": 2.79, "La–Zn": 3.11}, "neighbours": {"La1": "2 Ni at 2.79 Å (88° apart), 4 Zn at 3.11 Å and 8 La (2 at 3.86, 2 at 4.00 and 4 at 4.01 Å) [1 more Zn at 3.66 Å]", "La2": "7 Zn (2 at 3.13, 4 at 3.16 and 1 at 3.48 Å) and 6 La (2 at 3.86 and 4 at 4.01 Å)", "La3": "8 Zn (2 at 3.11, 4 at 3.25 and 2 at 3.33 Å), 4 Ni at 3.25 Å and 2 La at 3.86 Å", "Ni": "3 Zn (1 at 2.52 and 2 at 2.58 Å) and 6 La (2 at 2.79 and 4 at 3.25 Å)", "Zn1": "2 Ni at 2.58 Å (126° apart) and 7 La (6 at 3.11 and 1 at 3.48 Å)", "Zn2": "2 Zn at 2.72 Å (115° apart) and 6 La (4 at 3.16 and 2 at 3.33 Å)", "Zn3": "1 Ni at 2.52 Å, 2 Zn at 2.72 Å and 6 La (2 at 3.13 and 4 at 3.25 Å)"}, "shortest_distances_of_other_pairs_Å": {"Ni–Ni": 3.86}, "lowest_mixture_of_other_formulas": [{"formula": "La11Ni4Zn9", "space_group": "Cmmm", "share_of_atoms": 0.791, "formation_energy_eV_per_atom": -0.332, "structure_is_from": "Alexandria"}, {"formula": "LaZn2", "space_group": "Imma", "share_of_atoms": 0.165, "formation_energy_eV_per_atom": -0.4, "structure_is_from": "the Materials Project"}, {"formula": "LaNiZn2", "space_group": "Cmcm", "share_of_atoms": 0.044, "formation_energy_eV_per_atom": -0.406, "structure_is_by_analogy": true}], "energy_above_that_mixture_meV_per_atom": 27}, "structure": {"cell": {"a": 3.858, "b": 4.596, "c": 19.296}, "sites": [["La", "2a", 0, 0, 0], ["La", "2a", 0, 0, 0.3625], ["La", "2b", 0, 0.5, 0.1698], ["Ni", "2b", 0, 0.5, 0.6044], ["Zn", "2a", 0, 0, 0.5431], ["Zn", "2a", 0, 0, 0.8103], ["Zn", "2b", 0, 0.5, 0.735]], "relaxed_in": "r²SCAN", "before_relaxation": {"source": "a calculated one from the Alexandria database", "space_group": "Imm2", "cell": {"a": 3.829, "b": 4.594, "c": 19.562}, "sites": [["La", "2a", 0, 0, 0], ["La", "2a", 0, 0, 0.3674], ["La", "2b", 0, 0.5, 0.1718], ["Ni", "2b", 0, 0.5, 0.6083], ["Zn", "2a", 0, 0, 0.5445], ["Zn", "2a", 0, 0, 0.8135], ["Zn", "2b", 0, 0.5, 0.7386]]}}, "notes_on_the_results": {"notes": ["The relaxed crystal is itself among the listed phases, one from Alexandria.", "No lower state came from starting with parallel or opposed spins."]}, "run_times": {"relaxation_and_ground_state": ["The learned potential PET-OMat, first guess at the structure, which DFT may not use (7 atoms): 12 s on 4 vCPUs (AMD EPYC).", "r²SCAN single point, 11 runs: from 6 s (7 atoms, 200 k-points, light settings) to 2.0 min (14 atoms, 100 k-points, spin-polarised, light settings) on 4 vCPUs, summing to 12 min.", "r²SCAN relaxation (7 atoms, 240 k-points, 6 steps): 32 s on 4 vCPUs (AMD EPYC).", "r²SCAN single point with band energies (7 atoms, 240 k-points, bands at 239 k-points): 3 s on one H100 GPU.", "Together these used 51 vCPU-minutes and 3 s of an H100."]}}